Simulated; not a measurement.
{"formula": "Ca5Bi2As2", "space_group": "Cmce", "property": "Bader charges", "method": {"name": "r²SCAN+rVV10, with Bader's analysis of the density", "program": "our DFT code", "known_error": "In our tests on over 100 crystals, our DFT code's and VASP's mean charges of an element differed by 0.01 e in the median, and by about 0.3 e at most, in perchlorates, where our DFT code's match a calculation with all the electrons."}, "notes": ["A Bader charge is not an oxidation state: in a salt it's usually smaller, and in an alloy it also counts how the atoms share the space.", "Our own script averages the atoms' charges, and gives any maximum of the density on a bond between two like atoms of a non-metal or metalloid to those atoms.", "Electrons between the atoms, as in an electride, count as an atom's unless the density has a maximum there.", "The values leave out spin–orbit coupling."], "values": {"mean_charges_e": {"Ca": 1.38, "Bi": -1.47, "As": -1.99}, "mean_basin_volumes_Å3": {"Ca": 15.0, "Bi": 52.8, "As": 39.1}}, "structure": {"cell": {"a": 15.79, "b": 8.173, "c": 8.028}, "sites": [["Ca", "4a", 0, 0, 0], ["Ca", "16g", 0.1187, 0.1546, 0.3477], ["Bi", "8d", 0.2143, 0, 0], ["As", "8f", 0, 0.1545, 0.6564]], "relaxed_in": "r²SCAN+rVV10", "starting_structure": "a calculated one from the Alexandria database"}, "ground_state": {"method": "r²SCAN+rVV10", "program": "our DFT code", "energy_above_hull_meV_per_atom": 44, "magnetic_order": "none"}, "run_times": {"this_property": ["Our DFT code, r²SCAN+rVV10 single point with Bader charges (18 atoms, 200 k-points): 57 s on 16 vCPUs (Intel Xeon)."]}}